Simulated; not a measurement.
{"formula": "Li2TlCuCl4", "space_group": "Cmcm", "property": "band gap", "method": {"name": "HSE06, without phonons or spin–orbit coupling, but for the values that name the coupling", "program": "dft", "known_error": "In our tests on ten halides of Tl or Pb, HSE06 without spin–orbit coupling missed the measured gap by 0.3 eV on average, either way."}, "notes": ["The change that spin–orbit coupling makes to the gap is from HSE06 made self-consistent with it.", "In our tests on five halides of Tl or Pb, HSE06's gap with the coupling was 0.4 to 1.0 eV narrower than the measured one.", "Coordinates of k are in the reciprocal axes of the conventional cell.", "The remaining notes are on the crystal's structure and ground state.", "r²SCAN binds monovalent Cu in halides too weakly against divalent Cu and the metal, by 0.3 to 0.5 eV for each Cu atom in our tests against measurement. So it makes the real CuCl, CuBr and CuI unstable, and halides with less Cu too stable."], "values": {"band_gap_eV": 2.99, "gap_type": "indirect", "valence_top_at": "Γ", "conduction_bottom_at": "zone-boundary point k = (0.5, 0.5, 0)", "least_direct_gap_eV": 3.63, "least_direct_gap_at": "zone-boundary point k = (0.5, 0.5, 0)", "band_gap_with_spin_orbit_eV": 2.76, "least_direct_gap_with_spin_orbit_eV": 3.39}, "structure": {"cell": {"a": 3.765, "b": 12.996, "c": 14.008}, "sites": [["Li", "8f", 0, 0.3759, 0.0431], ["Tl", "4c", 0, 0.1172, 0.25], ["Cu", "4c", 0, 0.8111, 0.25], ["Cl", "4a", 0, 0, 0], ["Cl", "4c", 0, 0.4242, 0.25], ["Cl", "8f", 0, 0.2529, 0.6012]], "relaxed_in": "r²SCAN", "starting_structure": "a calculated one from the Alexandria database"}, "ground_state": {"method": "r²SCAN", "program": "dft", "energy_above_hull_meV_per_atom": 45, "band_gap_eV": 2.08, "band_gap_with_spin_orbit_eV": 1.84, "magnetic_order": "none"}, "run_times": {"this_property": ["HSE06 single point with band energies, 2 runs (16 atoms): 14 s (12 k-points, bands at 2 k-points) and 26 s (24 k-points, bands at 4 k-points) on 16 vCPUs (Intel Xeon).", "HSE06+SOC single point with band energies (16 atoms, 12 k-points, bands at 2 k-points): 1.8 min on 16 vCPUs (Intel Xeon).", "Together these used 40 vCPU-minutes."]}}